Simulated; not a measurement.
{"formula": "RbBa2P5O15", "space_group": "Pc", "property": "relaxed structure and ground state", "method": {"name": "PBE0", "program": "dft", "in_general": "The crystal is relaxed with density functional theory in a plane-wave PAW code, using PBE0, a hybrid functional with a quarter of exact exchange, with spin. DFT starts from a learned potential's guess (PET-MAD or PET-OMat) where that lies near the starting structure, and from the starting structure too where the guess goes far. A few collinear magnetic orders are tried wherever a moment survives, and the relaxation keeps the starting symmetry unless such an order lowers it. All this is at 0 K, for perfectly ordered crystals, without zero-point energy, spin–orbit coupling, a Hubbard U or long-range dispersion forces. Here r²SCAN relaxes each crystal first and searches its magnetic orders. PBE0 then relaxes it again on a coarser k-mesh, and its energy is corrected to the usual mesh by the change that r²SCAN shows between the two. In HSE06, where we tested it, that leaves an error of about 2 meV per atom in an insulator, and up to 20 in a metal. Where both functionals give a crystal no moments and a gap of over 0.15 eV, and r²SCAN shows that the coarser mesh displaces its structure, that is corrected in the same way."}, "structure": {"cell": {"a": 8.758, "b": 7.388, "c": 14.045, "beta": 128.54}, "sites": [["Rb", "2a", -0.0049, 0.1432, -0.0032], ["Ba", "2a", 0.1807, 0.3396, 0.3758], ["Ba", "2a", 0.5926, 0.3657, 0.2907], ["P", "2a", 0.0936, 0.3901, 0.6087], ["P", "2a", 0.3909, 0.1543, 0.9842], ["P", "2a", 0.4184, 0.1561, 0.786], ["P", "2a", 0.7621, 0.343, 0.6202], ["P", "2a", 0.8046, 0.05, 0.1846], ["O", "2a", 0.1984, 0.4583, 0.1974], ["O", "2a", 0.2357, 0.2215, 0.6494], ["O", "2a", 0.2895, 0.014, 0.4743], ["O", "2a", 0.3311, 0.2104, 0.855], ["O", "2a", 0.3628, 0.3174, 0.0348], ["O", "2a", 0.4353, 0.0425, 0.2824], ["O", "2a", 0.5786, 0.3542, 0.4924], ["O", "2a", 0.5863, 0.2762, 0.8292], ["O", "2a", 0.6171, 0.1157, 0.0543], ["O", "2a", 0.7667, 0.162, 0.6836], ["O", "2a", 0.8092, 0.1256, 0.2846], ["O", "2a", 0.8186, 0.4919, 0.7074], ["O", "2a", 0.935, 0.3003, 0.6141], ["O", "2a", 0.9744, 0.0882, 0.1886], ["O", "2a", 1.0001, 0.428, 0.4787]], "relaxed_in": "PBE0", "starting_structure": "a measured one from the Crystallography Open Database", "before_relaxation": {"space_group": "Pc", "cell": {"a": 8.681, "b": 7.312, "c": 13.837, "beta": 128.5}, "sites": [["Rb", "2a", 0, 0.1419, 0], ["Ba", "2a", 0.1846, 0.3415, 0.3802], ["Ba", "2a", 0.5922, 0.3731, 0.2901], ["P", "2a", 0.092, 0.395, 0.6084], ["P", "2a", 0.3895, 0.158, 0.984], ["P", "2a", 0.4145, 0.1497, 0.7819], ["P", "2a", 0.761, 0.3446, 0.6209], ["P", "2a", 0.8058, 0.0506, 0.1867], ["O", "2a", 0.1997, 0.4541, 0.1991], ["O", "2a", 0.2359, 0.2261, 0.6442], ["O", "2a", 0.291, 0.0118, 0.4781], ["O", "2a", 0.3274, 0.2117, 0.851], ["O", "2a", 0.3575, 0.3255, 0.0327], ["O", "2a", 0.4195, 0.0506, 0.2748], ["O", "2a", 0.5796, 0.3578, 0.4915], ["O", "2a", 0.5911, 0.2612, 0.8286], ["O", "2a", 0.6195, 0.1222, 0.0555], ["O", "2a", 0.7635, 0.1626, 0.6838], ["O", "2a", 0.8168, 0.1234, 0.2912], ["O", "2a", 0.8184, 0.4955, 0.7093], ["O", "2a", 0.9381, 0.2991, 0.6175], ["O", "2a", 0.9764, 0.0848, 0.1891], ["O", "2a", 0.9928, 0.4389, 0.4768]]}}, "values": {"volume_Å3_per_atom": 15.45, "density_g_per_cm3": 3.53, "formation_energy_eV_per_atom": -2.592, "band_gap_eV": 7.88, "least_direct_gap_eV": 7.91, "magnetic_order": "none"}, "measured": ["Measured at 173 K: a = 8.681 Å, b = 7.312 Å, c = 13.837 Å and β = 128.50° (Zhao et al., Journal of the American Chemical Society, 2014; COD 4121993). The relaxed volume is 3.4% larger. In the measured cell, the relaxed fractional coordinates put every atom within 0.13 Å of its measured place."], "notes_on_the_results": {"notes": ["Relaxed RbBa₂P₅O₁₅: space group Pc, 46 atoms in the primitive cell, 15.45 Å³ per atom, 3.53 g/cm³", "Neighbours: Rb has 10 O at 2.84 to 3.52 Å [2 more O at 3.85 to 3.87 Å]. Ba1 and Ba2 have 8 O at 2.64 to 3.09 Å [more O from 3.59 Å]. P1, P2, P3, P4 and P5 have 4 O at 1.48 to 1.63 Å. O1, O5 and O15 have 1 P at 1.49 to 1.50 Å, 2 Ba at 2.75 to 3.08 Å and 1 Rb at 3.18 to 3.21 Å. O2 and O10 have 2 P at 1.59 to 1.63 Å (129 to 139° apart) and 1 Rb at 3.27 to 3.52 Å. O3, O8 and O14 have 1 P at 1.48 to 1.49 Å, 1 Ba at 2.64 to 2.78 Å and 1 Rb at 2.84 to 3.02 Å. O4, O9 and O13 have 2 P at 1.58 to 1.62 Å (132 to 144° apart). O6 has 1 P at 1.48 Å, 1 Ba at 2.72 Å and 1 Rb at 3.50 Å. O7 and O12 have 1 P at 1.48 to 1.49 Å and 2 Ba at 2.78 to 3.05 Å. O11 has 1 P at 1.49 Å, 2 Ba at 2.64 and 3.09 Å and 1 Rb at 3.07 Å. The shortest Ba–P distance is 3.41 Å and Rb–P 3.58 Å.", "Formation energy: −2.592 eV per atom, from bcc Rb (space group Im-3m), bcc Ba (space group Im-3m), black P (space group Cmce; measured enthalpies usually start from red P or else from white P, which lies higher) and O₂ molecules.", "Magnetism: no moments.", "r²SCAN had relaxed the crystal to 15.16 Å³ per atom.", "Band gap (PBE0): 7.88 eV, indirect, from the zone-boundary point k = (0.5, 0.5, 0) to Γ. The least direct gap is 7.91 eV, at Γ. On this structure r²SCAN's gap is 5.98 eV, and its least direct gap is 6.00 eV. Here k is in the reciprocal axes of the conventional cell."]}, "run_times": {"this_calculation": ["The learned potential PET-MAD, first guess at the structure, which DFT may not use (46 atoms): 21 s on 4 vCPUs (AMD EPYC).", "r²SCAN single point, 3 runs (46 atoms): from 28 s (75 k-points) to 71 s (18 k-points, spin-polarised) on 16 vCPUs, summing to 2.1 min.", "r²SCAN single point (46 atoms, 8 k-points): 58 s on 4 vCPUs (Intel Xeon).", "r²SCAN relaxation (46 atoms, 18 k-points, 8 steps): 27 s on 16 vCPUs (AMD EPYC).", "PBE0 relaxation (46 atoms, 8 k-points, 8 steps): 3.2 min on 16 vCPUs (Intel Xeon).", "r²SCAN single point with band energies, 2 runs (46 atoms, 18 k-points): 60 s (bands at 21 k-points) and 2.0 min (bands at 60 k-points) on 16 vCPUs.", "PBE0 single point with band energies (46 atoms, 8 k-points, bands at 2 k-points): 46 s on 32 vCPUs (AMD EPYC).", "Together these used 2.9 vCPU-hours."]}}